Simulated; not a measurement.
{"formula": "Zr3N4", "space_group": "I-43d", "property": "point defect", "of": {"defect": "Sm on Zr's site"}, "method": {"name": "HSE06 supercell at one k-point, with the atoms held where r²SCAN left them after a search in PBEsol, and corrected for its size, with the 4f electrons of Sm held in the core, as many as Sm³⁺ has", "program": "VASP 6.6.1, with our DFT code for the band gap and the permittivities, and pydefect 0.10.1 for the correction", "known_error": "This sort of defect wasn't checked systematically, but donors' levels deeper than 0.1 eV were 0.3 eV from measured ones on average, and anion vacancies' 0.5 eV; any level at which the 4f shell of Sm gains or loses an electron is missing, and so is any charge that needs one."}, "notes": ["Charges from +1 to −1 were calculated, in a supercell of 56 atoms whose images lie 9.6 Å apart. There, at one mean-value k-point, away from Γ, VASP relaxed eight defect structures with PBEsol, and then, with r²SCAN, the best at each charge that the defect held. A relaxation stops, often at its first step in the second functional, once it is predicted to gain under 4 meV more in the first or 8 meV in the second, and that gain is counted. One that runs out of steps may have up to 50 meV left. The size correction (after Kumagai and Oba) uses a static permittivity of 44.", "The 4f electrons of Sm are held in the core, so any band edge, level or trapping that they would bring is left out.", "Only the nearest neighbours are listed, so longer bonds may be left out.", "A shallow level's depth isn't the hybrid's own, since the model takes its mass and permittivity from the study in r²SCAN.", "The remaining notes are on the crystal's structure and ground state.", "The measured crystal that matches it was made under high pressure, and may be only metastable at normal pressure.", "A real form can lie above another if it is made at high pressure or temperature. DFT can also misrank two forms, as r²SCAN puts rutile above anatase, and hcp Co above bcc."], "caution": "Some of these results are doubtful; see the notes after them.", "values": {"host_band_gap_eV": 1.56, "stable_charges": [0, -1], "transition_levels": [{"charges": "0/-1", "above_valence_band_eV": 0.0, "below_conduction_band_eV": 1.56, "kind": "shallow acceptor"}]}, "structure": {"cell": {"a": 6.776}, "sites": [["Zr", "12a", 0.375, 0, 0.25], ["N", "16c", 0.0647, 0.0647, 0.0647]], "relaxed_in": "r²SCAN", "starting_structure": "a measured one from the Crystallography Open Database"}, "ground_state": {"method": "r²SCAN", "program": "our DFT code", "energy_above_hull_meV_per_atom": 61, "magnetic_order": "none"}, "notes_on_the_results": {"notes": ["VASP then ran HSE06 on two of the defect's structures and on the perfect cell, with the atoms held. Those are the states that were stable in r²SCAN or might become so, and the hybrid hasn't tested any other charge. The valence-band top is the perfect cell's highest level, moved by r²SCAN's step from its k-point to the true top, and the gap of 1.6 eV is HSE06's by our DFT code.", "As the Fermi level rises through the gap, the defect's charge goes from 0 to −1. (0/−1) is shallow: no deeper state of its hole was found, and a hydrogen-like model with a calculated band mass of 0.94 free-electron masses binds it by under 0.01 eV. No positive state was found to be stable in the gap.", "Counting from the valence-band top, the study from r²SCAN's energies, in the same gap, has (0/−1) shallow, under 0.01 eV from the valence-band top by a hydrogen-like model.", "At a charge of −1, it has 8 N at 2.36 to 2.53 Å, where Zr had 8 N at 2.22 to 2.49 Å.", "In HSE06 some of the charge is in a band at a charge of 0, so that state is left out.", "These further numbers aren't settled. A state at a charge of 0 isn't counted, since some of the charge is in a band. If it is counted, then by HSE06's own states, at 0 and −1, (0/−1) lies 0.03 eV inside the valence band. The energy of so spread a hole depends on the cell. At its one k-point, the perfect crystal's highest filled level lies 0.28 eV below the valence-band top, and the hole gains up to 0.21 eV by exchange with itself.", "The remaining notes are on the crystal's structure and ground state.", "The crystal lies 61 meV per atom above another structure of this formula, one from the Materials Project in space group Pnma.", "At its size, the gap in r²SCAN is typically 20 to 40% too narrow, by our tests, and can be under half the real one."]}, "run_times": {"this_property": ["Our DFT code, r²SCAN single point (14 atoms, 4×4×4 k-mesh): 8 s on 4 vCPUs (AMD EPYC).", "Our DFT code, HSE06 single point with band energies (14 atoms, 5×5×5 k-mesh, bands at 1 k-point): 42 s on 16 vCPUs (AMD EPYC).", "Our DFT code, r²SCAN single point with band energies (14 atoms, 5×5×5 k-mesh, bands at 4 k-points): 7 s on 4 vCPUs (AMD EPYC).", "Our DFT code, r²SCAN DFPT Γ-point phonons, permittivity and Born charges with their ground state (14 atoms, 6×6×6 k-mesh, further k-points of its own for the field's response): 42 s on 16 vCPUs (AMD EPYC).", "pydefect, finite-size charge corrections, 8 runs: 2 to 4 s each on 4 vCPUs, summing to 19 s.", "Its runs, timed or not, include those on the perfect crystal, and the semilocal search for the defect's structures."]}}